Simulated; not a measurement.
{"series": "Zn through sheets with two chalcogen vacancies, one in each face and as close as they can be", "what_changes": "the sheet", "about": "These values are gathered from the members' own records, and the series may have further members that aren't given here. A pair of members is compared in the methods that have both. The methods disagree on it if two put it in opposite orders, each by more than any stated margin, and it's otherwise too close to tell if one is within that margin. Signs are counted likewise. A percentage is null where the mean size is within the margin. Agreement between methods doesn't show that they're right.", "quantities": [{"quantity": "the barrier for one neutral atom to pass through, from where it lands on the upper face (0 where it falls into the opening; a low one can hide a deep trap, as it leaves out the energy to get away), in eV", "methods_and_checks": ["Plane-wave PAW DFT in our DFT code, on a neutral, free-standing sheet. r²SCAN+rVV10 (in TaS₂ and NbS₂, rev-vdW-DF2) relaxed the minima and paths, which the learned potential PET-MAD-S 1.6 proposed, and the other functionals are single points at its structures. The barriers are unchecked, as we found no measured one for a metal's passage through a known opening. Against related measurements, mostly on supported sheets or bulk crystals, r²SCAN+rVV10 missed two of our marks. Taking a top under the free atom's energy plus 0.3 eV as passable, it gave 4 of 5 reported outcomes (3 of them inferred with DFT's help), but not the only one that was blocked, Au at bilayer silica. For K on graphene it gave a binding 46% (0.46 eV) stronger, and a height just over 7% lower, than those on graphite, against marks of 25% and 7%. It met our marks on 6 bond lengths in graphene's holes (1.2% off on average; 4 are EXAFS fits of N-doped carbon powders) and on adatoms' sites and magnetism (5 of 6 right, but not Co's site). The search can miss a lower path or minimum. A second one, with other random starts and twice the effort, moved 5 of 58 random cases' barriers by over 0.1 eV: one down by 0.4 eV (53%), and four up by 8 to 14%. Another learned potential led DFT to a barrier over 0.1 eV lower in 2 of 27 (by 4 to 5%), and to such a deeper minimum in 1 of 28 (by 7% of its binding). Cells about twice as large moved 10 barriers by 0.05 eV on average (1.5% of their mean, but 45% of the smallest), and their binding energies by up to 7%, though the cases that depend most on the k-mesh weren't among them. In 4 cases VASP, on the same structures, differed by up to 0.02 eV in the barrier (at most 8%) and up to 0.13 eV in the binding energy (29% of that one)."], "members": [{"member": "monolayer 1H-MoSe₂", "note": "In r²SCAN+rVV10 the cell's moment is 0 μB at the upper landing and 2 at the top, so the barrier assumes that the spin changes freely on the way.", "r²SCAN+rVV10": 2.0, "HSE06+rVV10": 1.83, "rev-vdW-DF2": 2.46, "RPBE": 2.56}, {"member": "monolayer 1H-MoS₂", "note": "In r²SCAN+rVV10 the cell's moment is 2 μB at the upper landing and 0 at the top, so the barrier assumes that the spin changes freely on the way.", "r²SCAN+rVV10": 2.83, "HSE06+rVV10": 2.65, "rev-vdW-DF2": 2.77, "RPBE": 3.04}, {"member": "monolayer 1H-MoTe₂", "note": "A trap lies on the path, out of which the atom has to climb about 0.8 eV in r²SCAN+rVV10, more than the barrier from above. In r²SCAN+rVV10 the cell's moment is 0 μB at the upper landing and 2 at the top, so the barrier assumes that the spin changes freely on the way. In r²SCAN+rVV10 the opening holds the atom 0.9 eV more tightly than the perfect sheet does, so getting away costs more than passing. The highest band stopped early, with forces of up to 0.08 eV/Å, though its top had settled. The finer k-mesh moved r²SCAN+rVV10's barrier from 0.40 to 0.52 eV, so it probably depends on the cell's size too.", "r²SCAN+rVV10": 0.52, "HSE06+rVV10": 0.4, "rev-vdW-DF2": 0.66, "RPBE": 0.66}, {"member": "monolayer 1H-NbS₂", "rev-vdW-DF2": 1.76, "r²SCAN+rVV10": 1.77, "RPBE": 2.04}, {"member": "monolayer 1H-TaS₂", "rev-vdW-DF2": 1.44, "r²SCAN+rVV10": 1.27, "RPBE": 1.75}, {"member": "monolayer 1H-WSe₂", "note": "In r²SCAN+rVV10 the cell's moment is 2 μB at the upper landing and 0 at the top, so the barrier assumes that the spin changes freely on the way.", "r²SCAN+rVV10": 1.89, "HSE06+rVV10": 1.88, "rev-vdW-DF2": 1.9, "RPBE": 2.11}, {"member": "monolayer 1H-WS₂", "r²SCAN+rVV10": 3.37, "HSE06+rVV10": 3.27, "rev-vdW-DF2": 3.9, "RPBE": 4.39}, {"member": "monolayer 1T-HfS₂", "r²SCAN+rVV10": 0.89, "HSE06+rVV10": 1.02, "rev-vdW-DF2": 0.82, "RPBE": 1.1}, {"member": "monolayer 1T-PtSe₂", "note": "In r²SCAN+rVV10 the opening holds the atom 2.0 eV more tightly than the perfect sheet does, so getting away costs more than passing.", "r²SCAN+rVV10": 0.68, "HSE06+rVV10": 0.68, "rev-vdW-DF2": 0.67, "RPBE": 0.66}, {"member": "monolayer 1T-PtS₂", "note": "A trap lies on the path, out of which the atom has to climb about 1.1 eV in r²SCAN+rVV10, more than the barrier from above. ", "r²SCAN+rVV10": 0.77, "HSE06+rVV10": 0.87, "rev-vdW-DF2": 1.01, "RPBE": 1.07}, {"member": "monolayer 1T-SnS₂", "r²SCAN+rVV10": 0.54, "HSE06+rVV10": 0.51, "rev-vdW-DF2": 0.69, "RPBE": 0.71}, {"member": "monolayer 1T-TiS₂", "r²SCAN+rVV10": 0.95, "HSE06+rVV10": 0.99, "rev-vdW-DF2": 0.81, "RPBE": 1.02}, {"member": "monolayer 1T-ZrS₂", "HSE06+rVV10": 0.86, "rev-vdW-DF2": 0.77, "RPBE": 0.96}]}, {"quantity": "the atom's binding energy in the deepest minimum that was found at the opening with the sheet's atoms in their places, from the free atom (positive where it binds), in eV", "methods_and_checks": ["Plane-wave PAW DFT in our DFT code, on a neutral, free-standing sheet. r²SCAN+rVV10 (in TaS₂ and NbS₂, rev-vdW-DF2) relaxed the minima and paths, which the learned potential PET-MAD-S 1.6 proposed, and the other functionals are single points at its structures. The barriers are unchecked, as we found no measured one for a metal's passage through a known opening. Against related measurements, mostly on supported sheets or bulk crystals, r²SCAN+rVV10 missed two of our marks. Taking a top under the free atom's energy plus 0.3 eV as passable, it gave 4 of 5 reported outcomes (3 of them inferred with DFT's help), but not the only one that was blocked, Au at bilayer silica. For K on graphene it gave a binding 46% (0.46 eV) stronger, and a height just over 7% lower, than those on graphite, against marks of 25% and 7%. It met our marks on 6 bond lengths in graphene's holes (1.2% off on average; 4 are EXAFS fits of N-doped carbon powders) and on adatoms' sites and magnetism (5 of 6 right, but not Co's site). The search can miss a lower path or minimum. A second one, with other random starts and twice the effort, moved 5 of 58 random cases' barriers by over 0.1 eV: one down by 0.4 eV (53%), and four up by 8 to 14%. Another learned potential led DFT to a barrier over 0.1 eV lower in 2 of 27 (by 4 to 5%), and to such a deeper minimum in 1 of 28 (by 7% of its binding). Cells about twice as large moved 10 barriers by 0.05 eV on average (1.5% of their mean, but 45% of the smallest), and their binding energies by up to 7%, though the cases that depend most on the k-mesh weren't among them. In 4 cases VASP, on the same structures, differed by up to 0.02 eV in the barrier (at most 8%) and up to 0.13 eV in the binding energy (29% of that one)."], "members": [{"member": "monolayer 1H-MoSe₂", "r²SCAN+rVV10": 0.69, "HSE06+rVV10": 0.89, "rev-vdW-DF2": 0.25, "RPBE": -0.29}, {"member": "monolayer 1H-MoS₂", "r²SCAN+rVV10": 0.64, "HSE06+rVV10": 0.94, "rev-vdW-DF2": 0.09, "RPBE": -0.41}, {"member": "monolayer 1H-MoTe₂", "note": "In its deepest minimum the guest has taken the site of one Mo, which it has pushed 2.1 Å away. That minimum still counts, as that atom keeps at least half of its bonds. The highest band stopped early, with forces of up to 0.08 eV/Å, though its top had settled. The finer k-mesh moved r²SCAN+rVV10's barrier from 0.40 to 0.52 eV, so it probably depends on the cell's size too.", "r²SCAN+rVV10": 1.11, "HSE06+rVV10": 1.72, "rev-vdW-DF2": 0.51, "RPBE": -0.06}, {"member": "monolayer 1H-NbS₂", "rev-vdW-DF2": 1.53, "r²SCAN+rVV10": 1.86, "RPBE": 1.08}, {"member": "monolayer 1H-TaS₂", "rev-vdW-DF2": 1.43, "r²SCAN+rVV10": 1.75, "RPBE": 0.96}, {"member": "monolayer 1H-WSe₂", "r²SCAN+rVV10": 0.33, "HSE06+rVV10": 0.36, "rev-vdW-DF2": -0.16, "RPBE": -0.63}, {"member": "monolayer 1H-WS₂", "r²SCAN+rVV10": 0.25, "HSE06+rVV10": 0.28, "rev-vdW-DF2": 0.2, "RPBE": -0.14}, {"member": "monolayer 1T-HfS₂", "r²SCAN+rVV10": 1.18, "HSE06+rVV10": 1.14, "rev-vdW-DF2": 0.97, "RPBE": 0.49}, {"member": "monolayer 1T-PtSe₂", "r²SCAN+rVV10": 2.27, "HSE06+rVV10": 2.21, "rev-vdW-DF2": 1.58, "RPBE": 0.96}, {"member": "monolayer 1T-PtS₂", "r²SCAN+rVV10": 2.07, "HSE06+rVV10": 1.97, "rev-vdW-DF2": 1.41, "RPBE": 0.94}, {"member": "monolayer 1T-SnS₂", "r²SCAN+rVV10": 1.1, "HSE06+rVV10": 1.01, "rev-vdW-DF2": 0.57, "RPBE": 0.12}, {"member": "monolayer 1T-TiS₂", "r²SCAN+rVV10": 1.14, "HSE06+rVV10": 1.03, "rev-vdW-DF2": 0.74, "RPBE": 0.24}, {"member": "monolayer 1T-ZrS₂", "r²SCAN+rVV10": 1.17, "HSE06+rVV10": 1.0, "rev-vdW-DF2": 0.85, "RPBE": 0.37}], "agreement": {"margin": 0.1, "all methods": {"on_each_member's_sign": {"agree": 8, "disagree": 4, "too_close_to_tell": 1}, "on_each_pair's_order": {"agree": 54, "disagree": 8, "too_close_to_tell": 16}}, "rev-vdW-DF2 against r²SCAN+rVV10": {"on_each_member's_sign": {"agree": 11, "disagree": 1, "too_close_to_tell": 1}, "on_each_pair's_order": {"agree": 60, "disagree": 2, "too_close_to_tell": 16}, "mean_difference": -0.43, "mean_absolute_difference_as_percent_of_the_mean_size": 35.9, "mean_absolute_difference_in_changes_between_members_as_percent_of_their_mean_size": 28.8}, "RPBE against r²SCAN+rVV10": {"on_each_member's_sign": {"agree": 8, "disagree": 4, "too_close_to_tell": 1}, "on_each_pair's_order": {"agree": 58, "disagree": 4, "too_close_to_tell": 16}, "mean_difference": -0.918, "mean_absolute_difference_as_percent_of_the_mean_size": 76.7, "mean_absolute_difference_in_changes_between_members_as_percent_of_their_mean_size": 36.2}, "HSE06+rVV10 against r²SCAN+rVV10": {"on_each_member's_sign": {"agree": 11, "disagree": 0}, "on_each_pair's_order": {"agree": 40, "disagree": 0, "too_close_to_tell": 15}, "mean_difference": 0.0545, "mean_absolute_difference_as_percent_of_the_mean_size": 14.6, "mean_absolute_difference_in_changes_between_members_as_percent_of_their_mean_size": 34.4}}}]}